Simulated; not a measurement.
{"formula": "BaLaGaS4", "space_group": "P2_1/m", "property": "refractive index and optical absorption", "method": {"name": "r²SCAN+rVV10 by independent particles, moved to HSE06's gap, without excitons, local fields, phonons or spin–orbit coupling", "program": "dft", "known_error": "In our tests on 54 crystals with direct gaps over 1.2 eV, it missed the refractive index measured below the gap by 3% on average, while Abbe numbers were about a quarter too high, and absorption near the edge was often only half the measured."}, "notes": ["r²SCAN+rVV10 misplaces the f levels of La, so the transitions from or to them are unreliable.", "The onsets share the error of HSE06's gap. In our tests on 150 semiconductors to which it gave 1 to 4 eV, HSE06 missed the measured gap by 0.3 eV on average, and was up to about 1 eV too narrow in ionic ones.", "Coordinates of k are in the reciprocal axes of the conventional cell.", "The remaining notes are on the crystal's structure and ground state.", "The gap in r²SCAN+rVV10 is typically 20 to 30% too narrow, by our tests."], "values": {"refractive_index_at_long_wavelengths": 2.33, "electronic_permittivity": 5.45, "refractive_index_at_589_nm": 2.44, "refractive_index_at_589_nm_by_polarisation": {"along b": 2.42, "at 53° from a": 2.43, "at 35° from c": 2.48}, "birefringence_at_long_wavelengths": 0.065, "birefringence_at_589_nm": 0.061, "abbe_number": null, "onset_of_direct_absorption_at_1_per_μm_eV": 3.54, "onset_above_band_gap_eV": 1.06, "onset_of_direct_absorption_at_10_per_μm_eV": 3.96, "direct_absorption_at_589_nm_per_μm": 0, "efficiency_of_an_ideal_solar_cell_0.5_μm_thick_by_direct_absorption_percent": 1.3}, "structure": {"cell": {"a": 6.636, "b": 6.661, "c": 8.529, "beta": 108.08}, "sites": [["Ba", "2e", 0.2369, 0.25, 0.4342], ["La", "2e", 0.2712, 0.25, 0.9452], ["Ga", "2e", 0.723, 0.25, 0.8125], ["S", "2e", 0.9171, 0.25, 0.6379], ["S", "2e", 0.9212, 0.25, 0.0805], ["S", "4f", 0.4923, 0.5087, 0.7655]], "relaxed_in": "r²SCAN+rVV10", "starting_structure": "a calculated one from the Alexandria database"}, "ground_state": {"method": "r²SCAN+rVV10", "program": "dft", "energy_above_hull_meV_per_atom": 4, "magnetic_order": "none"}, "notes_on_the_results": {"notes": ["Every transition is moved up by 0.52 eV, which makes the least direct gap 2.75 eV, as in HSE06. The band gap in HSE06 is 2.49 eV, and without phonons nothing is absorbed between the two.", "The transition across r²SCAN+rVV10's least direct gap, at a point near k = (0.42, 0, −0.01), is weak: its Kane energy 2|p|²/m is 0.03 eV, as a mean over polarisations. The first transition at that point whose mean Kane energy is 1 eV or more lies 1.19 eV higher.", "Direct absorption that is under 1 per μm, but can still matter in a thick piece, begins at the least direct gap of 2.75 eV.", "Some polarisation reaches 1 per μm at 3.43 eV, and at 3.73 eV all of them do, a spread of 0.30 eV. The first polarisation lies along b and the last nearly perpendicular to the bc plane, 90° apart.", "Up to 10 eV, the mean ε₂, smoothed, has a peak of 10 at 6.8 eV.", "The mean index rises by 0.0893 from 656 to 486 nm, for an Abbe number of 16.2, which doesn't count, since the crystal absorbs at or near those wavelengths.", "Sunlight (AM1.5G) offers 6.4 mA/cm² above the band gap of 2.49 eV, of which a film 500 nm thick on a mirror, with no reflection at its front, absorbs 0.6 by direct transitions. With only the radiative loss of a perfect absorber with that gap, a film's efficiency would be 1.3%."]}, "run_times": {"this_property": ["HSE06 single point with band energies (14 atoms, 24 k-points, bands at 3 k-points): 19 s on 16 vCPUs (AMD EPYC).", "r²SCAN+rVV10 single point with independent-particle optics, 2 runs (14 atoms, 54 k-points): 38 s (1 k-point for the optics, 59 empty bands) and 11 min (100 empty bands) on 4 vCPUs (AMD EPYC).", "Together these used 53 vCPU-minutes."]}}